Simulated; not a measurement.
{"formula": "Ca2CrSbO6", "space_group": "P2_1/m", "property": "phonon spectrum", "method": {"name": "harmonic phonons by finite displacements in r²SCAN+U", "program": "The DFT code for the forces and phonopy 4.13 for the interpolation, with our own scripts for the force constants and sums", "known_error": "In our tests of r²SCAN on magnetic insulators, mostly with a U, the highest optical frequency at Γ, without any longitudinal shift, was typically 1% from the measured one and at worst 35% (17 crystals), and the entropy, which lacks the spins' part, up to 22% too low (4)."}, "notes": ["The force constants are from frozen waves at 8 distinct wavevectors, on a superlattice that is at least 10 Å across.", "The LO–TO splitting is from Born charges and ε∞ found by perturbation theory with PBEsol+U, on the crystal as relaxed in PBEsol+U, with a U of 2.8 eV on Cr, so the longitudinal modes and the highest frequency are less sure than the rest.", "The sums over the modes are given whether or not the crystal survives to each temperature, and leave out anharmonicity, thermal expansion and the spins' part.", "An instability between the calculated wavevectors could be missed, as could a weak one to a uniform strain.", "The Debye temperature is that of a Debye spectrum with the same mean frequency, and can lie far from the usual one, which rests on the sound waves.", "The dispersion's lines are in the reciprocal axes of the conventional cell, and run from Γ up to the wave that doubles the primitive cell. A point with * is interpolated, which is least sure for the lowest branches, and can make a real mode imaginary. At ζ = 0 the longitudinal modes have their shift for that direction.", "Wavevectors q are in the reciprocal axes of the conventional cell.", "The values leave out spin–orbit coupling.", "The remaining notes are on the crystal's structure and ground state.", "In our tests on oxides, the gap in r²SCAN with a U missed measured ones by 0.5 eV on average, and was about as often too wide as too narrow.", "r²SCAN+U can choose the wrong magnetic order, or give one to a crystal that really has none."], "structure": {"cell": {"a": 5.385, "b": 7.739, "c": 5.526, "beta": 90.03}, "sites": [["Ca", "2e", 0.0153, 0.25, 0.4357], ["Ca", "2e", 0.4952, 0.25, 0.9597], ["Cr", "2a", 0, 0, 0], ["Sb", "2d", 0.5, 0, 0.5], ["O", "2e", 0.5943, 0.25, 0.5274], ["O", "2e", 0.9174, 0.25, 0.0253], ["O", "4f", 0.2061, 0.0463, 0.6991], ["O", "4f", 0.3029, 0.0469, 0.2083]], "relaxed_in": "r²SCAN+U (U = 1 eV on Cr)", "starting_structure": "a calculated one from the Materials Project"}, "values": {"has_imaginary_modes": false, "highest_frequency_cm-1": 766, "optical_frequencies_at_gamma_cm-1": [126, 147, 151, 156, 169, 179, 183, 191, 193, 201, 204, 207, 218, 223, 229, 233, 245, 246, 252, 269, 282, 287, 297, 300, 305, 312, 321, 332, 337, 346, 357, 358, 363, 368, 392, 395, 403, 414, 437, 442, 456, 458, 463, 474, 486, 513, 561, 585, 593, 630, 636, 644, 656, 668, 699, 739, 765], "frequencies_at_zone_boundary_cm-1": {"q = (0, 1/2, 0)": [87, 87, 96, 96, 144, 144, 156, 156, 175, 175, 194, 194, 198, 198, 216, 216, 237, 237, 247, 247, 262, 262, 271, 271, 278, 278, 298, 298, 329, 329, 342, 342, 349, 349, 369, 369, 378, 378, 402, 402, 437, 437, 455, 455, 474, 474, 484, 484, 568, 568, 588, 588, 633, 633, 650, 650, 722, 722, 764, 764], "q = (1/2, 0, 1/2)": [93, 114, 119, 130, 133, 149, 152, 165, 170, 170, 177, 179, 195, 198, 208, 209, 210, 218, 233, 240, 250, 251, 260, 269, 269, 271, 286, 297, 332, 333, 349, 353, 358, 365, 370, 382, 390, 407, 407, 414, 428, 432, 441, 443, 482, 485, 495, 514, 526, 550, 594, 627, 633, 638, 646, 669, 709, 716, 728, 759], "q = (1/2, 0, 0)": [106, 110, 122, 129, 129, 141, 147, 156, 167, 177, 181, 182, 203, 210, 217, 218, 230, 233, 235, 235, 241, 264, 265, 274, 282, 282, 289, 307, 314, 318, 334, 341, 361, 365, 371, 382, 383, 389, 401, 405, 417, 422, 438, 444, 481, 493, 500, 519, 522, 558, 575, 575, 584, 645, 651, 668, 735, 736, 759, 766], "q = (0, 0, 1/2)": [107, 114, 124, 142, 142, 143, 149, 161, 162, 169, 170, 185, 191, 200, 200, 208, 226, 234, 242, 245, 255, 258, 267, 281, 292, 294, 301, 306, 326, 329, 331, 339, 351, 357, 371, 375, 381, 385, 416, 419, 423, 436, 448, 457, 468, 469, 479, 500, 512, 565, 578, 582, 582, 654, 663, 668, 731, 738, 758, 765], "q = (1/2, 1/2, 0)": [110, 110, 125, 125, 136, 136, 150, 150, 170, 170, 174, 174, 211, 211, 225, 225, 234, 234, 245, 245, 256, 256, 273, 273, 278, 278, 285, 285, 323, 323, 339, 339, 360, 360, 370, 370, 390, 390, 400, 400, 419, 419, 439, 439, 500, 500, 506, 506, 555, 555, 566, 566, 617, 617, 649, 649, 749, 749, 761, 761], "q = (0, 1/2, 1/2)": [113, 113, 121, 121, 131, 131, 140, 140, 170, 170, 190, 190, 210, 210, 223, 223, 231, 231, 241, 241, 261, 261, 281, 281, 289, 289, 302, 302, 325, 325, 334, 334, 350, 350, 363, 363, 395, 395, 405, 405, 427, 427, 447, 447, 476, 476, 496, 496, 556, 556, 573, 573, 615, 615, 658, 658, 746, 746, 762, 762], "q = (1/2, 1/2, 1/2)": [117, 117, 136, 136, 138, 138, 148, 148, 160, 160, 173, 173, 201, 201, 205, 205, 223, 223, 236, 236, 250, 250, 256, 256, 287, 287, 306, 306, 330, 330, 352, 352, 365, 365, 375, 375, 387, 387, 409, 409, 429, 429, 433, 433, 500, 500, 513, 513, 532, 532, 623, 623, 633, 633, 640, 640, 716, 716, 753, 753]}, "dispersion_cm-1": {"(ζ, 0, 0)": {"ζ = 0": [0, 0, 0, 126, 147, 156, 159, 169, 179, 183, 191, 193, 201, 204, 207, 218, 229, 233, 238, 245, 246, 252, 269, 285, 297, 300, 300, 305, 312, 321, 332, 338, 349, 357, 359, 363, 368, 392, 401, 403, 437, 440, 454, 458, 463, 474, 486, 503, 528, 561, 585, 593, 629, 636, 644, 668, 699, 739, 742, 765], "ζ = 1/4*": [64, 65, 111, 138, 141, 148, 154, 159, 171, 179, 180, 188, 195, 199, 206, 222, 223, 227, 233, 242, 248, 267, 277, 284, 289, 293, 298, 304, 315, 323, 332, 333, 345, 359, 371, 374, 379, 394, 396, 405, 420, 431, 445, 453, 473, 478, 505, 507, 526, 564, 570, 582, 614, 639, 645, 668, 721, 735, 753, 766], "ζ = 1/2": [106, 110, 122, 129, 129, 141, 147, 156, 167, 177, 181, 182, 203, 210, 217, 218, 230, 233, 235, 235, 241, 264, 265, 274, 282, 282, 289, 307, 314, 318, 334, 341, 361, 365, 371, 382, 383, 389, 401, 405, 417, 422, 438, 444, 481, 493, 500, 519, 522, 558, 575, 575, 584, 645, 651, 668, 735, 736, 759, 766]}, "(0, ζ, 0)": {"ζ = 0": [0, 0, 0, 127, 151, 152, 156, 169, 179, 184, 191, 193, 201, 204, 218, 223, 229, 233, 238, 245, 246, 252, 269, 281, 287, 297, 305, 312, 318, 328, 337, 337, 346, 357, 358, 363, 368, 393, 395, 414, 437, 442, 443, 456, 458, 463, 486, 513, 561, 563, 585, 593, 630, 636, 645, 656, 699, 739, 745, 765], "ζ = 1/4*": [46, 50, 84, 117, 133, 147, 150, 172, 179, 185, 192, 198, 200, 208, 212, 222, 223, 238, 240, 245, 251, 259, 267, 278, 280, 291, 293, 318, 323, 335, 335, 339, 341, 355, 361, 367, 371, 390, 396, 410, 436, 440, 453, 455, 464, 464, 483, 504, 564, 566, 586, 591, 631, 635, 646, 654, 708, 731, 755, 766], "ζ = 1/2": [87, 87, 96, 96, 144, 144, 156, 156, 175, 175, 194, 194, 198, 198, 216, 216, 237, 237, 247, 247, 262, 262, 271, 271, 278, 278, 298, 298, 329, 329, 342, 342, 349, 349, 369, 369, 378, 378, 402, 402, 437, 437, 455, 455, 474, 474, 484, 484, 568, 568, 588, 588, 633, 633, 650, 650, 722, 722, 764, 764]}, "(0, 0, ζ)": {"ζ = 0": [0, 0, 0, 126, 147, 153, 156, 171, 179, 183, 191, 193, 201, 204, 207, 218, 223, 233, 236, 246, 248, 252, 269, 283, 289, 297, 300, 308, 312, 321, 332, 342, 350, 357, 363, 368, 392, 395, 403, 411, 437, 437, 448, 458, 463, 466, 474, 486, 525, 561, 585, 593, 629, 644, 655, 668, 699, 739, 742, 765], "ζ = 1/4*": [65, 69, 106, 141, 142, 153, 154, 160, 170, 174, 184, 189, 189, 203, 208, 210, 215, 232, 237, 248, 251, 257, 263, 284, 294, 303, 303, 306, 318, 326, 335, 343, 344, 354, 370, 371, 386, 388, 408, 414, 430, 444, 453, 454, 459, 467, 477, 495, 519, 565, 574, 587, 608, 649, 659, 668, 716, 737, 752, 765], "ζ = 1/2": [107, 114, 124, 142, 142, 143, 149, 161, 162, 169, 170, 185, 191, 200, 200, 208, 226, 234, 242, 245, 255, 258, 267, 281, 292, 294, 301, 306, 326, 329, 331, 339, 351, 357, 371, 375, 381, 385, 416, 419, 423, 436, 448, 457, 468, 469, 479, 500, 512, 565, 578, 582, 582, 654, 663, 668, 731, 738, 758, 765]}}, "density_of_states": {"bin_width_cm-1": 40, "percent_of_modes": [0, 1, 3, 9, 9, 10, 9, 7, 8, 8, 7, 4, 6, 2, 4, 4, 4, 0, 5, 2]}, "mean_frequency_cm-1": 360, "mean_frequency_by_element_cm-1": {"Ca": 221, "Cr": 298, "Sb": 252, "O": 435}, "debye_temperature_of_the_mean_frequency_K": 691, "widest_gap_cm-1": 30, "branch_groups": [{"branches": 56, "range_cm-1": [0, 669], "kinetic_energy_percent": {"O": 58, "Ca": 21, "Cr": 11, "Sb": 10}}, {"branches": 4, "range_cm-1": [699, 766], "kinetic_energy_percent": {"O": 94}}], "zero_point_energy_meV_per_atom": 67.0, "vibrational_free_energy_meV_per_atom": {"50 K": 67, "100 K": 66, "200 K": 58, "298 K": 44, "600 K": -38, "1000 K": -202}, "vibrational_entropy_J_per_K_mol_atoms": {"50 K": 0.6, "100 K": 3.5, "200 K": 11.1, "298 K": 17.9, "600 K": 33.0, "1000 K": 45.1}, "isochoric_heat_capacity_J_per_K_mol_atoms": {"50 K": 1.8, "100 K": 7.1, "200 K": 15.1, "298 K": 19.1, "600 K": 23.2, "1000 K": 24.3}, "isochoric_specific_heat_at_298_K_J_per_g_K": 0.547, "mean_on_site_force_constant_N_per_m": {"Ca": 134, "Cr": 309, "Sb": 616, "O": 208}, "rms_displacement_along_one_axis_at_298_K_Å": {"Ca": 0.078, "Cr": 0.056, "Sb": 0.049, "O": 0.077}, "rms_displacement_along_one_axis_at_0_K_Å": {"Ca": 0.047, "Cr": 0.036, "Sb": 0.027, "O": 0.055}, "rms_displacement_by_axis_at_298_K_Å": {"Ca": {"a": 0.08, "b": 0.079, "c": 0.076}, "Cr": {"a": 0.056, "b": 0.055, "c": 0.056}, "Sb": {"a": 0.05, "b": 0.049, "c": 0.049}, "O": {"a": 0.076, "b": 0.079, "c": 0.077}}}, "ground_state": {"method": "r²SCAN+U", "program": "dft", "energy_above_hull_meV_per_atom": 29, "magnetic_order": "antiferromagnetic"}, "notes_on_the_results": {"notes": ["The optical frequencies at Γ are without the shift of the longitudinal modes, which takes none above the highest.", "The zone's boundary is listed only where a wave doubles the cell. The softest mode there has 38% of its kinetic energy on Sb, 28% on O, 22% on Ca and 13% on Cr, and moves the atoms mostly along a.", "The forces are those of its calculated antiferromagnetic order at 0 K.", "The remaining notes are on the crystal's structure and ground state.", "The crystal lies 29 meV per atom above another structure of this formula, one from OQMD in space group P2_1/c."]}, "run_times": {"this_property": ["r²SCAN+U single point, 155 runs (spin-polarised): from 18 s (20 atoms, 128 k-points) to 3.8 min (40 atoms, 4×4×4 k-mesh) on 16 vCPUs, summing to 4.1 h.", "PBEsol+U single point (20 atoms, 36 k-points, spin-polarised): 27 s on 4 vCPUs (Intel Xeon).", "PBEsol+U single point (20 atoms, 180 k-points, spin-polarised): 30 s on 16 vCPUs (Intel Xeon).", "PBEsol+U relaxation (20 atoms, 36 k-points, spin-polarised, 5 steps): 16 s on 16 vCPUs (Intel Xeon).", "PBEsol+U single point with band energies, 2 runs (20 atoms, 180 k-points, spin-polarised): 51 s (bands at 46 k-points) and 60 s (bands at 154 k-points) on 16 vCPUs (Intel Xeon).", "PBEsol+U DFPT permittivity and Born charges with their ground state (20 atoms, 72 k-points, further k-points of its own for the field's response, spin-polarised): 2.0 min on 16 vCPUs (Intel Xeon).", "phonopy, phonon spectrum and thermal properties from given force constants (20 atoms): 7 s on 4 vCPUs (AMD EPYC).", "phonopy, phonon density of states from given force constants (20 atoms): 4 s on 4 vCPUs (AMD EPYC).", "phonopy, phonon dispersion from given force constants (20 atoms): 2 s on 4 vCPUs (AMD EPYC).", "Together these used 67 vCPU-hours."]}}